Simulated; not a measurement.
{"material": "amorphous SiO₂/largely crystalline HfO₂ with an oxide layer of Pr, at 10.9×10¹⁴ cations/cm²", "family": "thinner and thicker dipole layers between amorphous silica and largely crystalline hafnia", "design": {"dopant": "Pr", "codopant": null, "share": 50, "cations": 12}, "added_cations_1e14_per_cm2": {"Pr": 10.88}, "method": "Learned potentials made this structure. NEP89 quenched the two films, and PET-MAD relaxed them, and then, with every mass set to 25 u, melted the middle of the stack at 5000 K, held it at 3200 K for 4.5 ps, cooled it to 1400 K in 9 ps and then to 100 K, and relaxed it. r²SCAN in our DFT code at 500 eV (PAW, Γ point, dipole correction) then relaxed it for up to 12 steps, towards 0.12 eV/Å. Atoms tagged 0 stayed where the potentials put them, and those tagged 2 moved as one body. The undoped stacks' and crystalline oxides' values were calculated beforehand in our DFT code, with the same PAW files. A threshold shift is the vacuum step of a blank, which is the same stack with a layer of HfO₂, less this stack's. The learned potential is poor for open 4f shells, so it melted La in place of Pr, and only the DFT relaxation tells the two apart. There Pr is trivalent, with its 4f electrons held in the core, so their levels are left out of the gap. The blank's layer has as many cations as this one. What HSE06 adds to the blank is taken from a blank with eight. No cell was tested for whether bonds still join the silica to the hafnia.", "check_against_measurements": "At this dose the method failed its check. With La, Al and Y, mean shifts from the blank were 0.37 V off, where predicting no shift gives 0.29, though the three came out in the measured order. From the stack with no layer, which wasn't the check's zero, they were 0.20 V off. The measured values were interpolated or scaled from other doses, and the other elements and quantities are unchecked at this one. No measured shift was compared for Pr.", "limits": "There is no silicon channel, gate metal or fixed charge, and the layer was put at the interface by hand. The potentials have no explicit long-range electrostatics. PET-MAD's energies favour large dipoles more than r²SCAN's do, so it probably exaggerates differences between layers. The slab's free faces can set its gap. The melt's height is fixed by an assumed volume for each oxide, which the added thickness mostly repeats.", "note": "This is one small glass. Its step scatters from glass to glass by 0.6 to 1.2 V, depending on the layer, so only the mean of many is a prediction. A state's shares are as our DFT code divides it among the atoms, and another division would give other shares.", "caution": "Some of these results are doubtful; see the notes after them.", "zero_of_the_shifts": "The blank only adds HfO₂ to HfO₂, which should shift nothing, yet its vacuum step lies 0.41 ± 0.05 V from that of the stack with no layer, for an unknown cause. So the zero of these shifts is unsure by about that much, and those from the blank were mostly more negative than the measured ones.", "threshold_shift_of_all_cells_V": {"mean": -0.858, "standard_error": 0.08, "cells": 127, "mean_from_the_stack_with_no_layer": -0.445}, "r2SCAN": {"vacuum_step_hafnia_less_silica_eV": -1.394, "slab_gap_eV": 3.533, "highest_filled_state_shares": {"O": 0.96, "Si": 0.01, "Hf": 0.0, "Pr": 0.03}, "lowest_empty_state_shares": {"O": 0.4, "Si": 0.0, "Hf": 0.6, "Pr": 0.0}, "threshold_shift_V": -0.044, "largest_force_left_eV_per_angstrom": 0.077, "dopants": {"Pr": {"effective_coordination_number": 5.15, "oxygen_bond_angstrom": 2.4, "share_of_its_oxygens_on_Si": 0.47, "share_of_its_oxygens_on_Hf": 0.39}}, "Si_O_Si_bridges": 40, "oxygens_on_one_Si": 16, "O_O_bonds": 0}, "structure_from_the_learned_potentials": {"cell_angstrom": [10.5, 10.5, 31.0], "elements": "O Si Si O O Si Si O O Si O O O O O O Si Si O O O O O Si O O O O O Si O O Si Si Si O O O O O Si O Si O O Si O Si O O O O O O Si Si Si O Si O Si O O O O O Si Si Si O O O O O Hf O O O O O Hf O Hf O Hf O O O O Hf O O O O O Hf O Hf Hf O Hf O O Hf Hf O O O O Hf O O Hf O O Hf Hf O Hf Hf O Hf Hf O O O Hf O O O O Hf O Hf O O Hf Hf O O O O O O O O Pr O O Pr O O O O O Pr Pr O O O Pr Pr O Pr O O Pr O Pr O Pr O Pr Pr", "tags": "100010010110110111110011000011111010011100101100100110011100101100100111222212212121221211222221122221211212112212211212111111212112211222111111111111111111111111111111111111", "positions_angstrom": [[0.4, 4.064, 10.267], [0.858, 0.258, 6.579], [0.683, 7.931, 6.231], [0.767, 7.976, 7.861], [1.702, 1.728, 10.535], [5.648, 7.048, 6.485], [1.409, 3.101, 6.644], [6.674, 6.73, 11.385], [6.904, 7.275, 5.433], [1.536, 7.689, 14.378], [10.308, 10.126, 12.246], [8.52, 2.298, 8.106], [4.32, 0.565, 13.955], [5.373, 0.013, 11.682], [2.857, 6.079, 7.951], [0.51, 6.443, 14.39], [7.661, 3.466, 15.661], [5.726, 0.062, 13.334], [9.01, 7.835, 11.303], [1.95, 8.976, 10.227], [10.346, 3.455, 6.386], [1.143, 9.414, 5.697], [3.066, 2.848, 12.665], [9.398, 9.416, 11.145], [4.306, 6.373, 5.83], [8.108, 4.556, 6.885], [7.948, 8.412, 7.518], [8.141, 2.042, 5.633], [6.774, 1.303, 13.382], [7.691, 2.618, 9.467], [8.91, 5.287, 11.612], [2.194, 6.452, 10.559], [5.052, 6.577, 11.387], [8.178, 8.204, 5.897], [6.558, 0.054, 10.607], [1.36, 10.481, 8.102], [1.685, 6.778, 5.703], [0.493, 0.397, 17.005], [6.324, 9.405, 9.503], [6.287, 9.187, 13.926], [8.206, 0.493, 6.187], [6.148, 6.028, 7.634], [9.749, 3.91, 11.389], [6.993, 0.261, 7.282], [7.371, 3.855, 14.138], [2.543, 7.864, 11.281], [1.627, 2.932, 8.231], [8.802, 3.104, 6.71], [9.969, 9.503, 9.63], [5.395, 8.51, 7.215], [6.852, 3.969, 9.136], [8.626, 2.811, 10.797], [4.686, 6.032, 9.884], [9.749, 0.4, 6.701], [2.838, 5.842, 6.357], [1.682, 3.128, 9.815], [8.19, 6.515, 10.832], [8.01, 10.3, 11.274], [6.639, 9.308, 7.95], [1.596, 1.596, 6.011], [1.19, 10.485, 15.596], [2.412, 4.269, 6.071], [6.458, 3.183, 16.761], [6.596, 1.515, 9.9], [9.667, 7.594, 5.708], [8.064, 9.692, 5.192], [3.168, 5.638, 9.501], [0.899, 9.18, 8.952], [7.376, 5.182, 8.202], [8.23, 6.136, 9.236], [4.012, 8.153, 18.182], [3.0, 4.094, 9.928], [4.55, 6.555, 23.997], [4.22, 8.304, 25.808], [3.071, 10.055, 25.382], [7.029, 4.805, 25.761], [9.075, 2.304, 18.805], [9.473, 8.308, 25.805], [7.071, 10.058, 23.802], [3.656, 6.884, 20.71], [0.408, 1.305, 24.275], [5.978, 10.276, 20.068], [5.664, 4.804, 24.283], [8.354, 8.207, 21.314], [3.074, 3.054, 25.379], [1.776, 4.81, 25.758], [3.112, 1.32, 21.918], [7.077, 6.549, 23.8], [6.115, 2.771, 19.996], [7.27, 9.978, 21.611], [4.547, 3.055, 23.989], [4.546, 10.057, 23.997], [9.799, 6.558, 23.992], [1.775, 1.305, 25.748], [9.472, 4.81, 25.808], [1.903, 10.157, 21.725], [3.495, 9.682, 20.53], [8.327, 6.555, 25.385], [5.662, 1.307, 24.286], [9.47, 1.301, 25.803], [8.326, 3.056, 25.39], [8.626, 10.202, 19.651], [1.822, 3.059, 23.795], [2.024, 3.08, 21.708], [4.485, 4.937, 20.572], [7.078, 3.055, 23.803], [3.9, 1.121, 18.519], [9.798, 3.059, 23.999], [0.594, 1.288, 22.162], [9.925, 1.273, 20.302], [9.792, 10.055, 23.987], [7.031, 8.304, 25.753], [10.186, 4.913, 20.046], [1.822, 10.052, 23.794], [1.826, 6.554, 23.795], [7.16, 2.966, 21.704], [7.447, 6.376, 21.577], [4.216, 1.309, 25.807], [5.04, 8.283, 19.929], [3.074, 6.554, 25.383], [3.095, 4.833, 22.044], [4.517, 1.326, 20.436], [1.928, 6.536, 21.699], [4.449, 3.74, 14.747], [0.593, 4.898, 22.051], [5.802, 0.2, 16.553], [0.413, 4.809, 24.28], [8.616, 6.231, 19.647], [1.779, 8.307, 25.752], [1.047, 8.331, 22.146], [6.606, 6.875, 16.1], [8.326, 10.054, 25.384], [7.028, 1.309, 25.762], [8.663, 8.212, 19.062], [5.904, 8.38, 22.03], [4.219, 4.801, 25.802], [0.412, 8.308, 24.277], [5.66, 8.306, 24.283], [8.452, 4.531, 21.42], [5.879, 1.286, 22.179], [5.929, 4.718, 22.126], [8.403, 1.339, 21.648], [4.29, 5.096, 18.51], [1.026, 6.412, 19.919], [2.825, 7.248, 15.273], [4.162, 7.972, 11.474], [2.395, 9.874, 18.311], [0.883, 1.14, 14.504], [4.554, 5.57, 12.528], [0.038, 2.881, 16.92], [8.543, 4.69, 16.356], [0.85, 10.373, 20.011], [10.303, 3.306, 12.761], [0.296, 4.757, 18.154], [1.937, 8.067, 12.783], [8.794, 6.867, 15.365], [5.034, 8.639, 15.829], [3.514, 3.152, 20.299], [6.784, 8.219, 18.649], [2.048, 3.952, 16.171], [9.076, 1.419, 13.409], [6.558, 5.509, 17.852], [6.048, 6.331, 20.164], [7.128, 1.078, 18.11], [2.769, 10.336, 16.001], [8.611, 2.114, 15.72], [2.305, 5.793, 17.577], [9.402, 7.819, 17.284], [4.242, 1.958, 16.135], [0.749, 9.007, 14.986], [5.461, 3.37, 12.826], [0.626, 3.013, 20.23], [2.29, 0.792, 12.448], [2.44, 4.575, 13.894]]}, "structure_after_r2SCAN": {"cell_angstrom": [10.5, 10.5, 31.0], "elements": "O Si Si O O Si Si O O Si O O O O O O Si Si O O O O O Si O O O O O Si O O Si Si Si O O O O O Si O Si O O Si O Si O O O O O O Si Si Si O Si O Si O O O O O Si Si Si O O O O O Hf O O O O O Hf O Hf O Hf O O O O Hf O O O O O Hf O Hf Hf O Hf O O Hf Hf O O O O Hf O O Hf O O Hf Hf O Hf Hf O Hf Hf O O O Hf O O O O Hf O Hf O O Hf Hf O O O O O O O O Pr O O Pr O O O O O Pr Pr O O O Pr Pr O Pr O O Pr O Pr O Pr O Pr Pr", "tags": "100010010110110111110011000011111010011100101100100110011100101100100111222212212121221211222221122221211212112212211212111111212112211222111111111111111111111111111111111111", "positions_angstrom": [[0.343, 4.122, 10.234], [0.858, 0.258, 6.579], [0.683, 7.931, 6.231], [0.767, 7.976, 7.861], [1.469, 1.72, 10.502], [5.648, 7.048, 6.485], [1.409, 3.101, 6.644], [6.653, 6.74, 11.34], [6.904, 7.275, 5.433], [1.406, 7.544, 14.271], [10.316, 10.088, 12.19], [8.52, 2.298, 8.106], [4.276, 0.819, 13.779], [5.294, 0.048, 11.593], [2.857, 6.079, 7.951], [0.39, 6.301, 14.163], [7.577, 3.201, 15.521], [5.614, 0.062, 13.259], [8.995, 7.827, 11.28], [1.945, 8.978, 10.228], [10.346, 3.455, 6.386], [1.143, 9.414, 5.697], [2.975, 2.848, 12.498], [9.382, 9.396, 11.102], [4.306, 6.373, 5.83], [8.108, 4.556, 6.885], [7.948, 8.412, 7.518], [8.141, 2.042, 5.633], [6.768, 1.201, 13.321], [7.694, 2.623, 9.466], [8.863, 5.3, 11.633], [2.161, 6.432, 10.51], [5.036, 6.526, 11.36], [8.178, 8.204, 5.897], [6.538, 0.058, 10.589], [1.36, 10.481, 8.102], [1.685, 6.778, 5.703], [0.51, 0.233, 16.846], [6.332, 9.392, 9.5], [5.913, 9.092, 13.763], [8.206, 0.493, 6.187], [6.148, 6.028, 7.634], [9.73, 3.944, 11.39], [6.993, 0.261, 7.282], [7.34, 3.817, 14.057], [2.534, 7.822, 11.243], [1.627, 2.932, 8.231], [8.802, 3.104, 6.71], [9.95, 9.494, 9.592], [5.395, 8.51, 7.215], [6.852, 3.969, 9.136], [8.623, 2.812, 10.81], [4.673, 5.97, 9.862], [9.749, 0.4, 6.701], [2.838, 5.842, 6.357], [1.603, 3.132, 9.815], [8.167, 6.515, 10.811], [7.997, 10.29, 11.26], [6.639, 9.308, 7.95], [1.596, 1.596, 6.011], [1.148, 10.326, 15.406], [2.412, 4.269, 6.071], [6.355, 2.871, 16.579], [6.607, 1.512, 9.879], [9.667, 7.594, 5.708], [8.064, 9.692, 5.192], [3.151, 5.597, 9.488], [0.899, 9.18, 8.952], [7.376, 5.182, 8.202], [8.246, 6.126, 9.223], [3.801, 7.85, 17.97], [2.951, 4.062, 9.923], [4.41, 6.237, 23.748], [4.079, 7.986, 25.559], [2.931, 9.737, 25.133], [6.888, 4.487, 25.512], [8.959, 2.014, 18.572], [9.332, 7.99, 25.556], [6.931, 9.74, 23.553], [3.502, 6.6, 20.497], [0.267, 0.987, 24.026], [5.856, 9.954, 19.831], [5.524, 4.486, 24.034], [8.214, 7.885, 21.056], [2.934, 2.736, 25.13], [1.636, 4.492, 25.509], [2.946, 1.004, 21.708], [6.937, 6.231, 23.551], [6.023, 2.403, 19.747], [7.153, 9.647, 21.357], [4.407, 2.737, 23.74], [4.405, 9.74, 23.748], [9.658, 6.24, 23.743], [1.635, 0.987, 25.499], [9.332, 4.492, 25.559], [1.749, 9.842, 21.466], [3.383, 9.405, 20.307], [8.187, 6.237, 25.136], [5.522, 0.989, 24.037], [9.33, 0.983, 25.554], [8.185, 2.738, 25.141], [8.492, 9.867, 19.369], [1.682, 2.741, 23.546], [1.879, 2.77, 21.466], [4.33, 4.654, 20.353], [6.937, 2.738, 23.554], [3.819, 0.891, 18.319], [9.658, 2.741, 23.75], [0.431, 0.95, 21.908], [9.792, 0.943, 20.027], [9.651, 9.737, 23.738], [6.89, 7.987, 25.504], [10.037, 4.612, 19.797], [1.682, 9.734, 23.546], [1.686, 6.236, 23.546], [7.039, 2.651, 21.454], [7.303, 6.068, 21.322], [4.076, 0.992, 25.558], [4.882, 7.972, 19.692], [2.934, 6.236, 25.134], [2.924, 4.537, 21.803], [4.384, 1.007, 20.263], [1.763, 6.232, 21.454], [4.368, 3.712, 14.728], [0.434, 4.597, 21.811], [5.662, -0.042, 16.357], [0.272, 4.491, 24.032], [8.433, 5.911, 19.378], [1.638, 7.989, 25.503], [0.888, 8.026, 21.911], [6.433, 6.554, 15.835], [8.185, 9.736, 25.135], [6.888, 0.991, 25.514], [8.491, 7.881, 18.744], [5.772, 8.064, 21.786], [4.078, 4.483, 25.553], [0.271, 7.991, 24.028], [5.52, 7.988, 24.034], [8.302, 4.218, 21.174], [5.737, 0.979, 21.946], [5.781, 4.389, 21.877], [8.26, 1.01, 21.374], [4.151, 4.788, 18.304], [0.859, 6.145, 19.689], [2.648, 7.026, 15.206], [4.146, 7.922, 11.42], [2.353, 9.691, 18.074], [0.83, 1.014, 14.35], [4.553, 5.501, 12.482], [-0.059, 2.61, 16.722], [8.44, 4.372, 16.331], [0.745, 10.063, 19.731], [10.294, 3.356, 12.762], [0.193, 4.485, 17.96], [1.924, 7.997, 12.741], [8.612, 6.32, 15.055], [4.96, 8.357, 15.728], [3.418, 2.836, 20.13], [6.591, 7.872, 18.366], [1.926, 3.697, 15.988], [9.069, 1.391, 13.192], [6.426, 5.233, 17.639], [5.892, 6.028, 19.933], [6.94, 0.82, 17.979], [2.741, 10.141, 15.731], [8.567, 1.893, 15.471], [2.186, 5.572, 17.395], [9.167, 7.46, 16.979], [4.124, 1.804, 16.001], [0.638, 8.86, 14.869], [5.328, 3.238, 12.824], [0.49, 2.702, 19.996], [2.238, 0.754, 12.34], [2.368, 4.506, 13.827]]}, "notes_on_the_results": {"known_limit": "Where our DFT code holds a lanthanide's 4f shell in the core, it uses pslibrary's PAW files with an added f projector. That projector was set by agreement with VASP, so a repeat in VASP isn't wholly independent. "}, "run_times": ["melt and quench of 2 cells with the learned potential PET-MAD, 64 runs (174 atoms): 2,315 to 6,805 s each on 4 vCPUs (AMD EPYC, Intel Xeon).", "r²SCAN relaxation in our DFT code, 128 runs (174 atoms): 188 to 1,014 s each on 16 vCPUs (AMD EPYC, Intel Xeon).", "HSE06 single point in our DFT code, 4 runs (174 atoms): 614 to 946 s each on 16 vCPUs (AMD EPYC, Intel Xeon)."]}